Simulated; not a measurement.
{"material": "amorphous Ta₀.₈Zr₀.₂O₂.₄ on Ga₂AsP", "family": "amorphous insulators on silicon, germanium and other cubic channels", "design": {"channel": "Ga2AsP", "host": "Ta", "guest": "Zr", "share": 0.2, "nitrogen": 0}, "what": "one cell of amorphous Ta₀.₈Zr₀.₂O₂.₄", "formula": "Ta24Zr6O72", "method": "Quenched from the melt with the learned potential PET-MAD, which also gave the vibrations, and relaxed with its cell in r²SCAN (our DFT code). The gap with vibrations is from one snapshot, so its difference from the gap at rest is noisy. A gap is at Γ. It passes over one filled level for every 20 anions, and up to as many empty ones that are spread over fewer than ten atoms. The optical permittivity is from r²SCAN in VASP.", "check_against_measurements": {"summary": "This method failed its check, against internal photoemission from one group on 12 channels and photoemission from seven groups on silicon. Between channels, a change in the insulator's conduction edge over the channel's valence edge was 0.68 eV off (root mean square), where 0.5 was allowed and predicting no change gives 0.70. A change of insulator was 0.69 eV off for electrons, against 0.64, and 0.87 for holes, against 0.92. Without silica, both were about twice as far off as predicting no change. Against internal photoemission, the conduction edges of insulators other than silica lay 0.5 eV too low on silicon, on average, and 0.5 eV too high on germanium. Barriers for holes were 0.7 eV too high on average, and Al₂O₃'s and HfO₂'s on silicon 0.9 to 2.3 eV too high. Nine of the alloy channels weren't compared, SiGe among them. The channel's gap, which the barrier for electrons subtracts, is unchecked, as are the density, the permittivity and the bonds.", "properties": {}}, "caveats": ["By our own rule, a cell is partly crystallised if its cations' strongest Bragg peak is over half a perfect crystal's. Glassy ones have 0.15 to 0.4 of it, and some lie between.", "The hybrid's gaps of these glasses can miss those of real films by about 2 eV either way. Silica's is 9.9 eV against a measured 8.9 (Afanas'ev and Stesmans, 2000)."], "quench_ps": 13.8, "partly_crystallised": false, "density_g_cm3": 6.747, "optical_permittivity_zz": 4.056, "gap_ev": {"r2scan": 4.056, "hse06": 5.139, "dielectric_dependent_pbe0": 5.876, "dielectric_dependent_pbe0_with_vibrations": 5.586}, "cations": {"Ta": {"anions_around": 5.583, "median_bond_angstrom": 1.938}, "Zr": {"anions_around": 6.667, "median_bond_angstrom": 2.147}}, "largest_force_left_ev_angstrom": 0.191, "structure_from_learned_potential": {"lattice_angstrom": [[11.501, 0.0, 0.0], [0.0, 11.501, 0.0], [0.0, 0.0, 11.501]], "sites_fractional": [["Ta", 0.0479, 0.5544, 0.108], ["O", 0.898, 0.8734, 0.9153], ["Ta", 0.925, 0.5005, 0.5125], ["O", 0.7346, 0.9233, 0.5688], ["Zr", 0.8033, 0.2063, 0.4138], ["O", 0.7625, 0.3129, 0.2475], ["O", 0.1978, 0.0046, 0.8479], ["Ta", 0.6032, 0.6932, 0.7058], ["O", 0.5398, 0.7081, 0.9026], ["O", 0.3119, 0.1356, 0.6443], ["O", 0.1984, 0.9415, 0.5854], ["Ta", 0.8144, 0.7837, 0.5003], ["O", 0.4244, 0.9836, 0.4738], ["O", 0.9935, 0.0102, 0.7042], ["O", 0.6729, 0.5614, 0.7883], ["Ta", 0.4633, 0.3264, 0.8791], ["Zr", 0.7217, 0.9649, 0.2432], ["Ta", 0.9332, 0.0819, 0.1214], ["Ta", 0.0341, 0.9463, 0.8417], ["Ta", 0.6642, 0.1145, 0.9417], ["O", 0.8514, 0.6242, 0.4375], ["O", 0.1944, 0.5578, 0.7537], ["O", 0.3691, 0.5315, 0.3059], ["O", 0.5308, 0.9765, 0.2272], ["O", 0.8988, 0.3551, 0.4421], ["O", 0.902, 0.9154, 0.1521], ["O", 0.2491, 0.3599, 0.6093], ["O", 0.0799, 0.5111, 0.4667], ["O", 0.9839, 0.6118, 0.6407], ["Ta", 0.2232, 0.5057, 0.3755], ["O", 0.0047, 0.4511, 0.8146], ["O", 0.5147, 0.4547, 0.9625], ["Zr", 0.5618, 0.3127, 0.5772], ["Ta", 0.2615, 0.2375, 0.5107], ["O", 0.9002, 0.6431, 0.8545], ["O", 0.3928, 0.8462, 0.0165], ["O", 0.5425, 0.0076, 0.9398], ["Ta", 0.6784, 0.0375, 0.664], ["Ta", 0.79, 0.354, 0.0795], ["O", 0.2472, 0.0801, 0.0992], ["Ta", 0.4775, 0.8646, 0.8814], ["O", 0.5216, 0.0431, 0.6727], ["O", 0.8438, 0.0999, 0.2665], ["Ta", 0.4704, 0.611, 0.4255], ["O", 0.304, 0.5879, 0.5057], ["O", 0.6124, 0.8498, 0.7606], ["O", 0.0647, 0.1179, 0.2066], ["O", 0.6589, 0.252, 0.0378], ["O", 0.4484, 0.6293, 0.7217], ["Ta", 0.5914, 0.5961, 0.0198], ["O", 0.556, 0.6965, 0.5447], ["O", 0.3117, 0.4103, 0.8515], ["O", 0.1222, 0.157, 0.5175], ["O", 0.1384, 0.416, 0.0555], ["O", 0.6969, 0.8412, 0.1151], ["Zr", 0.3475, 0.5028, 0.6705], ["O", 0.9632, 0.6989, 0.1075], ["O", 0.0933, 0.7996, 0.7968], ["O", 0.6558, 0.093, 0.374], ["Ta", 0.2164, 0.1287, 0.9496], ["Ta", 0.84, 0.7911, 0.0471], ["O", 0.1362, 0.5681, 0.2445], ["O", 0.4852, 0.4655, 0.5339], ["O", 0.9077, 0.0911, 0.4934], ["O", 0.2807, 0.8921, 0.2314], ["O", 0.6572, 0.4658, 0.1313], ["O", 0.7899, 0.4031, 0.9177], ["O", 0.3756, 0.8819, 0.7575], ["Ta", 0.8286, 0.5049, 0.7982], ["O", 0.1083, 0.5963, 0.9528], ["Ta", 0.1505, 0.4251, 0.8927], ["Ta", 0.0543, 0.6412, 0.7811], ["O", 0.1335, 0.2579, 0.8925], ["Ta", 0.6156, 0.3885, 0.2811], ["O", 0.5066, 0.2719, 0.2647], ["Ta", 0.1997, 0.03, 0.2599], ["O", 0.9583, 0.8498, 0.5243], ["O", 0.2329, 0.3457, 0.3788], ["O", 0.7588, 0.7064, 0.6359], ["Zr", 0.4386, 0.8294, 0.1913], ["O", 0.4477, 0.7507, 0.3449], ["O", 0.4433, 0.2262, 0.49], ["Zr", 0.4858, 0.1048, 0.3519], ["O", 0.702, 0.1831, 0.5881], ["O", 0.8302, 0.443, 0.6463], ["O", 0.5943, 0.5408, 0.343], ["O", 0.5062, 0.6683, 0.1289], ["O", 0.7607, 0.0525, 0.0578], ["O", 0.913, 0.4674, 0.1215], ["O", 0.4744, 0.375, 0.7224], ["Ta", 0.0424, 0.0033, 0.5262], ["O", 0.0334, 0.0525, 0.9796], ["O", 0.2959, 0.1267, 0.3446], ["Ta", 0.3526, 0.9834, 0.6198], ["O", 0.8999, 0.2349, 0.0625], ["O", 0.7453, 0.651, 0.0162], ["O", 0.5864, 0.2271, 0.8317], ["O", 0.7536, 0.0638, 0.8116], ["O", 0.0966, 0.968, 0.3731], ["O", 0.7538, 0.8402, 0.3575], ["O", 0.6635, 0.34, 0.4367], ["O", 0.3649, 0.1999, 0.931]]}, "structure_after_r2scan": {"lattice_angstrom": [[11.826, -0.364, 0.416], [-0.364, 11.153, 0.137], [0.416, 0.137, 11.302]], "sites_fractional": [["Ta", 0.0508, 0.5662, 0.1261], ["O", 0.8927, 0.8803, 0.8917], ["Ta", 0.9292, 0.4966, 0.5377], ["O", 0.7271, 0.9213, 0.5701], ["Zr", 0.7912, 0.2096, 0.4044], ["O", 0.7643, 0.3161, 0.24], ["O", 0.1926, 0.0288, 0.8267], ["Ta", 0.6058, 0.6964, 0.7197], ["O", 0.5137, 0.6961, 0.8855], ["O", 0.2982, 0.1476, 0.6252], ["O", 0.1787, 0.9427, 0.5831], ["Ta", 0.8053, 0.7809, 0.505], ["O", 0.407, 0.9749, 0.4868], ["O", 0.9879, 0.032, 0.6849], ["O", 0.6434, 0.5521, 0.801], ["Ta", 0.443, 0.3089, 0.8907], ["Zr", 0.7165, 0.9482, 0.2346], ["Ta", 0.9401, 0.0911, 0.1173], ["Ta", 0.0306, 0.9542, 0.8169], ["Ta", 0.6598, 0.1031, 0.9534], ["O", 0.8603, 0.6213, 0.4669], ["O", 0.2248, 0.6014, 0.7229], ["O", 0.2996, 0.6511, 0.273], ["O", 0.5434, 0.94, 0.2212], ["O", 0.8911, 0.3602, 0.4543], ["O", 0.9145, 0.9231, 0.1232], ["O", 0.2551, 0.3684, 0.5895], ["O", 0.0917, 0.5225, 0.5027], ["O", 0.9734, 0.6143, 0.6845], ["Ta", 0.2176, 0.5384, 0.3841], ["O", 0.0504, 0.456, 0.8304], ["O", 0.5001, 0.4369, 0.9774], ["Zr", 0.5456, 0.2716, 0.5777], ["Ta", 0.2707, 0.248, 0.4786], ["O", 0.9326, 0.6514, 0.8986], ["O", 0.3746, 0.812, 0.0356], ["O", 0.5369, 0.9858, 0.9608], ["Ta", 0.661, 0.0315, 0.6673], ["Ta", 0.8027, 0.3616, 0.0621], ["O", 0.2305, 0.9893, 0.0795], ["Ta", 0.4535, 0.8543, 0.895], ["O", 0.5136, 0.0808, 0.6593], ["O", 0.8503, 0.1003, 0.2612], ["Ta", 0.5073, 0.6104, 0.466], ["O", 0.3382, 0.5815, 0.4916], ["O", 0.5902, 0.8665, 0.7549], ["O", 0.0934, 0.1295, 0.1544], ["O", 0.6782, 0.25, 0.0337], ["O", 0.4646, 0.6463, 0.6557], ["Ta", 0.5965, 0.5782, 0.0041], ["O", 0.6425, 0.6851, 0.5381], ["O", 0.3133, 0.4319, 0.8579], ["O", 0.1297, 0.1642, 0.4859], ["O", 0.1386, 0.4228, 0.0954], ["O", 0.7283, 0.7976, 0.1299], ["Zr", 0.3509, 0.4877, 0.6708], ["O", 0.9719, 0.7111, 0.1163], ["O", 0.1, 0.8087, 0.7996], ["O", 0.6447, 0.0792, 0.3647], ["Ta", 0.1885, 0.1075, 0.9704], ["Ta", 0.8588, 0.7779, 0.0309], ["O", 0.093, 0.5698, 0.2793], ["O", 0.5021, 0.4493, 0.5557], ["O", 0.9083, 0.0999, 0.4751], ["O", 0.3242, 0.9201, 0.2712], ["O", 0.6676, 0.4724, 0.1206], ["O", 0.801, 0.4426, 0.9144], ["O", 0.3612, 0.8925, 0.7735], ["Ta", 0.8226, 0.5758, 0.7982], ["O", 0.1379, 0.6073, 0.9666], ["Ta", 0.1621, 0.4202, 0.9296], ["Ta", 0.0862, 0.6367, 0.7976], ["O", 0.1313, 0.2563, 0.9232], ["Ta", 0.6114, 0.3714, 0.2709], ["O", 0.518, 0.2425, 0.2384], ["Ta", 0.2086, 0.0235, 0.2474], ["O", 0.9477, 0.8545, 0.5262], ["O", 0.2553, 0.3827, 0.3578], ["O", 0.7741, 0.7154, 0.696], ["Zr", 0.4184, 0.7762, 0.2123], ["O", 0.4944, 0.7412, 0.366], ["O", 0.4376, 0.2228, 0.4593], ["Zr", 0.4751, 0.0664, 0.3348], ["O", 0.7053, 0.1812, 0.5834], ["O", 0.8272, 0.456, 0.6738], ["O", 0.5463, 0.511, 0.3351], ["O", 0.5195, 0.6561, 0.1174], ["O", 0.7511, 0.0389, 0.0657], ["O", 0.9164, 0.4747, 0.1229], ["O", 0.4453, 0.3298, 0.7259], ["Ta", 0.0291, 0.0149, 0.5118], ["O", 0.0219, 0.0527, 0.9563], ["O", 0.2981, 0.1443, 0.3142], ["Ta", 0.3206, 0.9874, 0.6303], ["O", 0.9049, 0.2393, 0.0407], ["O", 0.7379, 0.6687, 0.9509], ["O", 0.5602, 0.2094, 0.867], ["O", 0.737, 0.0704, 0.8079], ["O", 0.0889, 0.9657, 0.3516], ["O", 0.7774, 0.8365, 0.3578], ["O", 0.6511, 0.3264, 0.4283], ["O", 0.335, 0.198, 0.9689]]}, "run_times": ["r²SCAN and HSE06 on the channel's crystal in our DFT code (8 atoms): 49 s on 16 vCPUs (AMD EPYC).", "melt, quench and vibrations of the glass with PET-MAD, 6 runs (102 atoms): 1,715 to 2,335 s each on 4 vCPUs (AMD EPYC).", "r²SCAN relaxation of the glass in our DFT code, 6 runs (102 atoms): 155 to 706 s each on 16 vCPUs (AMD EPYC, Intel Xeon).", "levels of the glass in our DFT code, once with HSE06 and twice with dielectric-dependent PBE0, 6 runs (102 atoms): 249 to 494 s each on 16 vCPUs (AMD EPYC, Intel Xeon).", "melt and quench of the insulator on the channel with PET-MAD, 10 runs (219 atoms): 497 to 1,526 s each on 16 vCPUs (AMD EPYC, Intel Xeon).", "r²SCAN relaxation of the stack in our DFT code, 10 runs (219 atoms): 157 to 422 s each on 16 vCPUs (AMD EPYC, Intel Xeon)."]}